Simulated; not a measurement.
{"property": "binding energies and charge levels of a defect pair", "host": "silicon", "formula": "Si", "space_group": "Fd-3m", "defect": "Au on a site of Si next to an interstitial F", "symbol": "Au_Si–F_i", "method": "The defects' values and the gaps are calculated by DFT, and not measured. The main ones are the hybrid HSE06's, with r²SCAN's beside them where those were obtained. The program is the DFT code, a plane-wave PAW code, at 420 eV, with one mean-value k-point in each supercell. In every functional the cell is held at r²SCAN's lattice, and the host's sites and the distances between them are r²SCAN's. At each charge r²SCAN relaxed many starts in the small cell (sites, bonds made or broken, spins and random moves), and the best of those in the main cell. HSE06 then relaxed the best few at the charges that might be stable, with further starts where a carrier might settle on one atom. In the main cell the lowest states' energies add r²SCAN's change from that k-point to a 2×2×2 mesh. Charged cells have Kumagai and Oba's correction (Phys. Rev. B 89, 195205), by our own code, with the static permittivity. Band edges are the perfect crystal's in the same functional, a hybrid's from a coarse mesh plus r²SCAN's change to a fine one, and they aren't shifted to the measured gap. As a check of the size, r²SCAN's lowest structures were relaxed again in the large cell. There is no spin–orbit coupling, dispersion term or vibrational energy. Each run's spin is collinear and fixed. Open shells with no net spin were tried only on dangling bonds in a covalent crystal, or where some moments had turned over by themselves. Holes on separate anions were mostly tried only with parallel spins, so their net spin is undecided.", "known_error": "Against 60 measured levels of pairs, most of them in Si and none a deep one in an oxide, this method's HSE06 missed by 0.09 eV on average and by at most 0.42, so close levels or spins may be in the wrong order, and 14 of the 60 came out metastable or at or beyond a band's edge. Against 18 measured binding energies HSE06 missed by 0.21 eV on average and by at most 0.74, nearly always binding too strongly. Other functionals' values weren't checked against measurements. Levels in wide-gap oxides and nitrides are probably less sure, since they move with the share of exact exchange. The large cell moved about 95% of r²SCAN's levels and bindings by 0.09 eV or less, though it tends to move a layered host's further. Searching 61 defects again, with three times the random moves, found a lower state in HSE06 for 5 of them, by 0.2 to 0.5 eV, and at 7 of 183 stable charges.", "definitions": "The two parts are nearest neighbours of their kinds of site, and an interstitial lies beside its partner or on an atom beside it. A binding energy is the separate parts' energy less the pair's, so it's positive where they attract. At a fixed charge the parts share it in the cheapest way that their counted states allow, which may leave a hole (h⁺) or an electron (e⁻) to the crystal. At a given Fermi level each has its own stable charge, and electrons come and go at that level. A neutral defect is the lowest of its neutral state and its charged ones with their carriers given to the crystal, at the band's edge or self-trapped. Each charge has the lowest sites, shape and spin that were found for it, so a level may join states on unlike sites. Levels are thermodynamic. Stable charges, structures and unlabelled values are HSE06's. A level at or just beyond an edge is of a localised state, and may lie inside the real gap, above all where HSE06's is too narrow. Another functional's values are for the same charges, from its own valence band, and may lie outside its own gap. They're left out where no such state was obtained in it, or its lowest isn't counted. A state isn't counted if a carrier has over 30% of its weight spread on the far half of the atoms, so shallow, hydrogen-like levels are missing, and such a donor or acceptor shows as charged across the gap. Nor is one in which the host breaks down at an extreme charge, by joining its anions with more holes than the parts bring or by further atoms leaving their sites, though most that have a milder charge's shape do count, as do most pairs with v_O at +2. Such states weren't searched in full. A state's energy is its cell's less the perfect cell's, with its electrons exchanged at the valence band's top and no reservoir for its atoms. Its nearest atoms are in Å from its middle. An atom's moment is the spin in its share of the cell, which can be a neighbour's dangling bond's. A small v is a vacancy.", "notes_with_values_in_HSE06_unless_they_name_another_method": ["Some of these results are doubtful; see the notes after them."], "band_gap_eV": {"HSE06": 1.14, "r2SCAN": 0.77}, "binding_energies": {"at_fixed_charge": [{"reaction": "Au_Si(+1) + F_i(+1) → Au_Si–F_i(+2)", "binding_eV": {"HSE06": 0.53, "r2SCAN": 0.43, "r2SCAN_in_the_large_cell": 0.44}}, {"reaction": "Au_Si(0) + F_i(+1) → Au_Si–F_i(+1)", "binding_eV": {"HSE06": 0.57, "r2SCAN": 0.54, "r2SCAN_in_the_large_cell": 0.54}}, {"reaction": "Au_Si(-1) + F_i(+1) → Au_Si–F_i(0)", "binding_eV": {"HSE06": 0.85, "r2SCAN": 0.85, "r2SCAN_in_the_large_cell": 0.83}}, {"reaction": "Au_Si(0) + F_i(-1) → Au_Si–F_i(-1)", "binding_eV": {"HSE06": 0.88, "r2SCAN": 0.76, "r2SCAN_in_the_large_cell": 0.8}}], "by_fermi_level_in_HSE06": [{"fermi_level": "the valence band's top", "reaction": "Au_Si(+1) + F_i(+1) → Au_Si–F_i(+2)", "binding_eV": {"HSE06": 0.53}}, {"fermi_level": "mid-gap", "reaction": "Au_Si(0) + F_i(+1) + e⁻ → Au_Si–F_i(0)", "binding_eV": {"HSE06": 0.75}}, {"fermi_level": "the conduction band's bottom", "reaction": "Au_Si(-1) + F_i(-1) → Au_Si–F_i(-1) + e⁻", "binding_eV": {"HSE06": 0.42}}], "between_neutral_defects_in_HSE06": {"binding_eV": {"HSE06": 1.32}, "with_their_carriers_in_the_crystal": ["F_i(+1)"]}}, "stable_charges_in_HSE06": [2, 1, 0, -1], "charge_transition_levels": [{"transition": "(+2/+1)", "above_valence_band_eV": {"HSE06": 0.15, "r2SCAN": -0.03, "r2SCAN_in_the_large_cell": 0.01}, "below_conduction_band_in_HSE06_eV": 1.0}, {"transition": "(+1/0)", "above_valence_band_eV": {"HSE06": 0.39, "r2SCAN": 0.21, "r2SCAN_in_the_large_cell": 0.21}, "below_conduction_band_in_HSE06_eV": 0.75}, {"transition": "(0/-1)", "above_valence_band_eV": {"HSE06": 0.9, "r2SCAN": 0.67, "r2SCAN_in_the_large_cell": 0.65}, "below_conduction_band_in_HSE06_eV": 0.24}], "parts_alone": {"Au_Si": {"stable_charges_in_HSE06": [1, 0, -1], "charge_transition_levels": [{"transition": "(+1/0)", "above_valence_band_eV": {"HSE06": 0.19, "r2SCAN": 0.08, "r2SCAN_in_the_large_cell": 0.1}, "below_conduction_band_in_HSE06_eV": 0.96}, {"transition": "(0/-1)", "above_valence_band_eV": {"HSE06": 0.68, "r2SCAN": 0.52, "r2SCAN_in_the_large_cell": 0.51}, "below_conduction_band_in_HSE06_eV": 0.46}], "levels_at_or_just_beyond_an_edge_in_HSE06": [{"transition": "(+2/+1)", "above_valence_band_eV": {"HSE06": -0.08, "r2SCAN": -0.15, "r2SCAN_in_the_large_cell": -0.1}, "below_conduction_band_in_HSE06_eV": 1.23}, {"transition": "(-1/-2)", "above_valence_band_eV": {"HSE06": 1.18, "r2SCAN": 0.94, "r2SCAN_in_the_large_cell": 0.93}, "below_conduction_band_in_HSE06_eV": -0.04}]}, "F_i": {"stable_charges_in_HSE06": [1, -1], "charge_transition_levels": [{"transition": "(+1/-1)", "above_valence_band_eV": {"HSE06": 0.8, "r2SCAN": 0.55, "r2SCAN_in_the_large_cell": 0.56}, "below_conduction_band_in_HSE06_eV": 0.34}]}}, "states": [{"method": "HSE06, with r²SCAN's change to the finer mesh in its energy", "charge": 2, "stable_for_fermi_levels_eV": [0.0, 0.15], "net_spin_μB": 0, "structure": "One Au lies between the sites, with 6 Si at 2.48 to 2.81 Å and 1 F at 2.67 Å. One F lies between the sites, with 1 Si at 1.62 Å. A 4-fold site of Si is empty, 1.59 Å from the Au and 1.08 Å from the F. Those two atoms are 2.67 Å apart.", "energy_eV": {"HSE06": -13322.202}, "of_which_Kumagai_Oba_correction_eV": 0.504, "nearest_atoms": ["Au 0.82 0.81 -0.82", "F -0.73 -0.70 0.73", "Si -1.65 -1.66 1.66", "Si -1.52 1.40 -1.41", "Si 1.41 1.40 1.52", "Si 1.40 -1.53 -1.40", "Si 2.71 -0.07 -2.71", "Si -0.05 2.70 -2.72", "Si 2.72 2.70 0.05", "Si -2.90 -0.13 2.90", "Si -2.89 -2.91 0.12", "Si -0.12 -2.91 2.89"], "next_state_found": {"method": "HSE06, with r²SCAN's change to the finer mesh in its energy", "higher_by_eV": {"HSE06": 0.26}, "net_spin_μB": 0, "structure": "One Au lies on a 4-fold site of Si, with 4 Si at 2.40 to 2.45 Å and 1 F at 2.91 Å. One F lies between the sites, with 2 Si at 1.76 to 1.81 Å. Those two atoms are 2.91 Å apart. Of the host's other atoms, these have drawn apart: Si–Si from 2.36 to 3.54 Å."}}, {"method": "HSE06, with r²SCAN's change to the finer mesh in its energy", "charge": 1, "stable_for_fermi_levels_eV": [0.15, 0.39], "net_spin_μB": 1, "structure": "One Au lies between the sites, with 6 Si at 2.44 to 2.90 Å and 1 F at 2.58 Å. One F lies between the sites, with 1 Si at 1.62 Å. A 4-fold site of Si is empty, 1.45 Å from the Au and 1.13 Å from the F. Those two atoms are 2.58 Å apart. Its largest moments, in μB, are 0.31 on Si and 0.12 on Au.", "energy_eV": {"HSE06": -13322.056}, "of_which_Kumagai_Oba_correction_eV": 0.16, "nearest_atoms": ["Au 0.78 0.79 0.76", "F -0.71 -0.73 -0.69", "Si -1.65 -1.64 -1.64", "Si -1.48 1.39 1.47", "Si 1.38 -1.47 1.47", "Si 1.45 1.46 -1.51", "Si -0.02 2.73 2.73", "Si 2.72 -0.01 2.73", "Si 2.75 2.76 -0.06", "Si -2.88 -2.87 -0.09", "Si -0.09 -2.86 -2.88", "Si -2.87 -0.08 -2.87"], "next_state_found": {"method": "HSE06, with r²SCAN's change to the finer mesh in its energy", "higher_by_eV": {"HSE06": 0.11}, "net_spin_μB": 1, "structure": "One Au lies on a 4-fold site of Si, with 4 Si at 2.38 to 2.43 Å and 1 F at 2.90 Å. One F lies between the sites, with 2 Si at 1.75 to 1.82 Å. Those two atoms are 2.90 Å apart. Of the host's other atoms, these have drawn apart: Si–Si from 2.36 to 3.55 Å. Its largest moments, in μB, are 0.18 on Si, 0.18 on Si and 0.16 on Au."}}, {"method": "HSE06, with r²SCAN's change to the finer mesh in its energy", "charge": 0, "stable_for_fermi_levels_eV": [0.39, 0.9], "net_spin_μB": 2, "structure": "One Au lies between the sites, with 6 Si at 2.41 to 3.00 Å and 1 F at 2.51 Å. One F lies between the sites, with 1 Si at 1.61 Å. A 4-fold site of Si is empty, 1.31 Å from the Au and 1.20 Å from the F. Those two atoms are 2.51 Å apart. Its largest moments, in μB, are 0.30 on Si, 0.29 on Si, 0.29 on Si and 0.27 on Au.", "energy_eV": {"HSE06": -13321.662}, "of_which_Kumagai_Oba_correction_eV": 0, "nearest_atoms": ["Au 0.70 0.80 0.70", "F -0.65 -0.83 -0.65", "Si -1.64 -1.61 -1.64", "Si 1.44 1.52 -1.49", "Si -1.48 1.52 1.44", "Si 1.45 -1.38 1.45", "Si 2.74 2.81 -0.03", "Si -0.03 2.81 2.74", "Si 2.75 0.04 2.75", "Si -0.08 -2.81 -2.88", "Si -2.88 -2.81 -0.07", "Si -2.83 0.01 -2.83"], "next_state_found": {"method": "HSE06, with r²SCAN's change to the finer mesh in its energy", "higher_by_eV": {"HSE06": 0.08}, "net_spin_μB": 0, "structure": "One Au lies 0.93 Å from a 4-fold site of Si, with 3 Si at 2.34 to 2.45 Å and 1 F at 2.48 Å. One F lies between the sites, with 1 Si at 1.64 Å. Those two atoms are 2.48 Å apart."}}, {"method": "HSE06, with r²SCAN's change to the finer mesh in its energy", "charge": -1, "stable_for_fermi_levels_eV": [0.9, 1.14], "net_spin_μB": 1, "structure": "One F lies between the sites, with 1 Si at 1.62 Å. One Au lies 0.98 Å from a 4-fold site of Si, with 3 Si at 2.34 to 2.43 Å and 1 F at 2.47 Å. Those two atoms are 2.47 Å apart. Its largest moments, in μB, are 0.26 on Si, 0.17 on Au and 0.10 on Si.", "energy_eV": {"HSE06": -13320.763}, "of_which_Kumagai_Oba_correction_eV": 0.035, "nearest_atoms": ["F 1.05 -0.47 -0.45", "Au -1.05 0.47 0.45", "Si 1.39 -1.57 -1.59", "Si -1.75 1.56 -1.49", "Si -1.79 -1.48 1.52", "Si 0.96 1.46 1.39", "Si 2.53 -2.89 -0.05", "Si 2.52 -0.02 -2.91", "Si -3.12 -0.03 2.76", "Si -3.11 2.79 -0.05"], "next_state_found": {"method": "HSE06, with r²SCAN's change to the finer mesh in its energy", "higher_by_eV": {"HSE06": 0.04}, "net_spin_μB": 1, "structure": "One F lies between the sites, with 1 Si at 1.61 Å. One Au lies between the sites, with 5 Si at 2.37 to 3.06 Å and 1 F at 2.44 Å. A 4-fold site of Si is empty, 1.36 Å from the F and 1.12 Å from the Au. Those two atoms are 2.44 Å apart. Its largest moments, in μB, are 0.21 on Si, 0.20 on Si and 0.16 on Au."}}, {"method": "HSE06, with r²SCAN's change to the finer mesh in its energy", "charge": -2, "stable_for_fermi_levels_eV": null, "net_spin_μB": 0, "structure": "One F lies between the sites, with 1 Si at 1.61 Å. One Au lies between the sites, with 3 Si at 2.34 to 2.38 Å and 1 F at 2.46 Å. A 4-fold site of Si is empty, 1.49 Å from the F and 1.03 Å from the Au. Those two atoms are 2.46 Å apart.", "energy_eV": {"HSE06": -13319.452}, "of_which_Kumagai_Oba_correction_eV": 0.263}], "search": {"charges_tried": [-6, -5, -4, -3, -2, -1, 0, 1, 2, 3, 4], "r2SCAN_relaxations_in_the_small_cell": 639, "r2SCAN_relaxations_in_the_main_cell": 55, "HSE06_relaxations": 22}, "host_crystal": {"lattice": "relaxed in r²SCAN", "primitive_cell_Å": ["0.0000 2.7221 -2.7221", "-2.7221 -2.7221 0.0000", "0.0000 2.7221 2.7221"], "atoms_Å": ["Si -2.0415 0.6805 -2.0416", "Si -0.6805 2.0416 2.0416"], "static_permittivity_in_r2SCAN_xx_yy_zz": [11.7, 11.7, 11.7], "supercells": {"small": {"atoms": 64, "nearest_image_Å": 10.9}, "main": {"atoms": 216, "nearest_image_Å": 16.3, "matrix": [[-3, -6, -3], [-3, 0, 3], [-3, 0, -3]], "k_point": [0.23, -0.23, -0.25]}, "large": {"atoms": 512, "nearest_image_Å": 21.8}}}, "notes_on_the_results": {"notes_with_values_in_HSE06_unless_they_name_another_method": ["Au_Si–F_i(0) has another spin within 0.1 eV, so its spin is undecided.", "Au_Si(+1) has another spin within 0.1 eV, so its spin is undecided.", "Au_Si(0) has another spin within 0.1 eV, so its spin is undecided.", "Au_Si(-1) has another spin within 0.1 eV, so its spin is undecided."]}, "run_times": ["search of many r²SCAN relaxations, four at a time, in the small cell, 16 runs (64 to 65 atoms): 563 to 1,660 s each on 16 vCPUs (AMD EPYC).", "r²SCAN relaxation, in the main cell, 56 runs: 70 to 589 s each on 8 vCPUs (AMD EPYC, Intel Xeon).", "HSE06 band edges, in the primitive cell (2 atoms): 7 s on 32 vCPUs (AMD EPYC).", "r²SCAN band edges, in the primitive cell, 2 runs (2 atoms): 6 to 14 s each on 32 vCPUs (AMD EPYC).", "HSE06 relaxation, in the main cell, 23 runs: 7 to 69 s each on one H100.", "r²SCAN single point, in the main cell on 2×2×2 k-points, 30 runs: 87 to 799 s each on 16 vCPUs (AMD EPYC, Intel Xeon).", "r²SCAN single point, in the main cell, 12 runs: 66 to 190 s each on 8 vCPUs (AMD EPYC).", "r²SCAN relaxation, in the large cell: 113 s on 32 vCPUs (AMD EPYC).", "r²SCAN relaxation, in the large cell, 5 runs: 9 to 20 s each on one H100."]}